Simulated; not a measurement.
{"formula": "CaTaO2N", "space_group": "I4/mcm", "property": "elastic stiffness", "method": {"name": "r²SCAN, from the stresses under strains of about 1% with the atoms relaxed, at 0 K", "program": "dft", "known_error": "In our tests of r²SCAN on semiconductors and insulators without moments, the bulk modulus was typically 6% from the measured one (167 crystals), and the shear modulus 4%, mostly too high (57)."}, "notes": ["The constants are the independent ones, in Voigt's notation, with x along a and y in the plane of a and b.", "The first three moduli are a polycrystal's, as Hill's means of Reuss's and Voigt's bounds, and they give the sound speeds and the Debye temperature. The hydrostatic bulk modulus is a single crystal's, in the limit of zero pressure. The minimum conductivity is Cahill's estimate of what vibrations alone would carry in the same solid fully disordered, at high temperature, and isn't the crystal's.", "An elastically stable crystal can still have unstable vibrations.", "The values leave out spin–orbit coupling.", "The remaining notes are on the crystal's structure and ground state.", "The gap in r²SCAN is typically 20 to 30% too narrow, by our tests."], "caution": "The crystal's structure or ground state is in some doubt; see the notes after the results.", "values": {"bulk_modulus_GPa": 201, "shear_modulus_GPa": 131, "young_modulus_GPa": 322, "poisson_ratio": 0.23, "elastically_stable": true, "elastic_constants_GPa": {"C11": 312, "C12": 125, "C13": 111, "C33": 528, "C44": 126, "C66": 151}, "density_g_per_cm3": 7.3, "hydrostatic_bulk_modulus_GPa": 196, "bulk_modulus_bounds_GPa": [196, 205], "shear_modulus_bounds_GPa": [128, 134], "universal_anisotropy_index": 0.3, "bulk_over_shear_modulus": 1.53, "young_moduli_along_x_y_z_GPa": [253, 253, 472], "linear_compressibilities_along_x_y_z_per_TPa": [2.03, 2.03, 1.04], "longitudinal_sound_speed_km_per_s": 7.17, "transverse_sound_speed_km_per_s": 4.23, "mean_sound_speed_km_per_s": 4.69, "debye_temperature_K": 607, "minimum_lattice_thermal_conductivity_W_per_m_K": 1.6}, "structure": {"cell": {"a": 5.458, "c": 8.15}, "sites": [["Ca", "4b", 0, 0.5, 0.25], ["Ta", "4c", 0, 0, 0], ["O", "8h", 0.1775, 0.6775, 0], ["N", "4a", 0, 0, 0.25]], "relaxed_in": "r²SCAN", "starting_structure": "a calculated one from the Open Quantum Materials Database"}, "ground_state": {"method": "r²SCAN", "program": "dft", "energy_above_hull_meV_per_atom": 42, "magnetic_order": "none"}, "notes_on_the_results": {"notes": ["The remaining notes are on the crystal's structure and ground state.", "Another structure of this formula, one from the Materials Project in space group Pmc2_1, lies 41 meV per atom below the crystal."]}, "run_times": {"this_property": ["r²SCAN relaxation in a fixed cell for the elastic constants, 2 runs (10 atoms, 144 k-points, 5 steps): 12 to 14 s each on 16 vCPUs (Intel Xeon).", "r²SCAN relaxation in a fixed cell for the elastic constants, 3 runs (10 atoms, 144 k-points): from 22 s (1 step) to 44 s (4 steps) on 4 vCPUs (Intel Xeon), summing to 1.8 min.", "Together these used 14 vCPU-minutes."]}}